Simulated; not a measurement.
{"formula": "Y(NO3)3", "space_group": "P2_1/c", "property": "Seebeck coefficient against doping and temperature", "of": {"carriers": "electrons"}, "method": {"name": "Boltzmann equation at a constant relaxation time, on HSE06's bands with spin–orbit coupling, as our own script fitted them to its levels and r²SCAN's", "program": "The DFT code and BoltzTraP2 26.3.1", "known_error": "In our only tests with gaps over 1 eV in r²SCAN, on three oxides and TiCoSb, whose gaps reach 2.2 eV, it fell short of all 14 measured coefficients, typically by a third. Our checks add no k-points between the lines that a note describes, so a value can occasionally be off by several times what they show, above all where many bands cross near an edge, as in a supercell."}, "notes": ["Each mass is that of one parabolic band with as many electrons and the same conductivity or Seebeck coefficient.", "The values without an axis are for grains of all orientations side by side. In so low a symmetry the axes are the conductivity's principal ones, which are found anew at each doping and temperature.", "While one sign of carrier conducts, the coefficient depends on how the relaxation time changes with energy, and not on its length. The second set of values has scattering in proportion to the density of states, which in doped crystals missed measurements by more, nearly always falling short, and sometimes had the wrong sign.", "The highest power factor is sought among the dopings of 10¹⁷ to 10²¹ per cm³ that give the coefficient the carriers' own sign, and leave the Fermi level within 0.5 eV of the gap.", "Doping only moves the Fermi level in the static crystal's bands, which is crude at 10²¹ per cm³. Phonon drag and polarons are left out, and whether the crystal can be so doped or so heated isn't calculated.", "The remaining notes are on the crystal's structure and ground state.", "The gap in r²SCAN+rVV10 is typically 20 to 30% too narrow, by our tests."], "values": {"net_doping_per_cm3": [1e+18, 1e+19, 1e+20, 1e+21], "seebeck_coefficient_microvolt_per_K": {"300 K": [-629, -431, -235, -58], "600 K": [-695, -497, -299, -111], "900 K": [-737, -538, -340, -146]}, "seebeck_coefficient_with_scattering_by_density_of_states_microvolt_per_K": {"300 K": [-600, -402, -210, -17], "600 K": [-660, -461, -263, -62], "900 K": [-698, -499, -301, -101]}, "seebeck_coefficient_by_axis_microvolt_per_K": {"best conducting": {"300 K": [-633, -435, -239, -70], "600 K": [-703, -505, -307, -118], "900 K": [-741, -542, -344, -148]}, "second": {"300 K": [-635, -437, -238, -41], "600 K": [-687, -488, -290, -94], "900 K": [-725, -526, -328, -132]}, "third": {"300 K": [-564, -366, -170, -95], "600 K": [-689, -491, -300, -168], "900 K": [-785, -587, -392, -222]}}, "conductivity_over_relaxation_time_1e18_per_ohm_m_s": {"300 K": [0.0081, 0.081, 0.79, 6.1], "600 K": [0.0061, 0.061, 0.6, 4.7], "900 K": [0.0042, 0.042, 0.41, 3.4]}, "conductivity_over_relaxation_time_by_axis_1e18_per_ohm_m_s": {"best conducting": {"300 K": [0.012, 0.12, 1.2, 10], "600 K": [0.0097, 0.097, 0.95, 7.8], "900 K": [0.0069, 0.069, 0.68, 5.6]}, "second": {"300 K": [0.01, 0.1, 1.0, 7.8], "600 K": [0.0078, 0.078, 0.76, 5.6], "900 K": [0.0051, 0.051, 0.5, 3.9]}, "third": {"300 K": [0.0017, 0.016, 0.14, 0.54], "600 K": [0.0009, 0.009, 0.085, 0.63], "900 K": [0.00069, 0.0069, 0.068, 0.6]}}, "fermi_level_above_the_conduction_band_bottom_eV": {"300 K": [-0.13, -0.07, 0.0, 0.11], "600 K": [-0.31, -0.2, -0.07, 0.08], "900 K": [-0.53, -0.35, -0.17, 0.03]}, "conductivity_mass_in_electron_masses": {"300 K": [3.5, 3.5, 3.6, 4.6], "600 K": [4.6, 4.6, 4.7, 6.0], "900 K": [6.7, 6.7, 6.8, 8.4]}, "seebeck_mass_in_electron_masses": {"300 K": [2.9, 2.9, 2.8, 2.0], "600 K": [2.4, 2.4, 2.4, 2.0], "900 K": [2.2, 2.2, 2.2, 2.0]}, "highest_power_factor_over_relaxation_time_1e10_W_per_m_K2_s": {"300 K": 4.9, "600 K": 7.4, "900 K": 7.8}, "doping_at_that_power_factor_per_cm3": {"300 K": 2e+20, "600 K": 4e+20, "900 K": 6e+20}, "seebeck_coefficient_at_that_power_factor_microvolt_per_K": {"300 K": -174, "600 K": -183, "900 K": -194}, "gap_of_these_bands_eV": 5.36}, "structure": {"cell": {"a": 10.876, "b": 6.098, "c": 9.567, "beta": 93.06}, "sites": [["Y", "4e", 0.2375, 0.178, 0.2105], ["N", "4e", 0.0075, 0.1123, 0.6715], ["N", "4e", 0.2894, 0.7288, 0.195], ["N", "4e", 0.3847, 0.2149, 0.9691], ["O", "4e", 0.0474, 0.2375, 0.5804], ["O", "4e", 0.0779, 0.07, 0.777], ["O", "4e", 0.0975, 0.5349, 0.8425], ["O", "4e", 0.2219, 0.6795, 0.6015], ["O", "4e", 0.2658, 0.2307, 0.9556], ["O", "4e", 0.3147, 0.5309, 0.1876], ["O", "4e", 0.3323, 0.6575, 0.7947], ["O", "4e", 0.4285, 0.1543, 0.085], ["O", "4e", 0.4445, 0.2385, 0.3687]], "relaxed_in": "r²SCAN+rVV10", "starting_structure": "a calculated one from the Materials Project"}, "ground_state": {"method": "r²SCAN+rVV10", "program": "dft", "energy_above_hull_meV_per_atom": 0, "magnetic_order": "none"}, "notes_on_the_results": {"notes": ["The bands are r²SCAN's, corrected by a fit to HSE06's own levels at 25 k-points. Near the edges the fit misses a point that is left out of it by about 3 meV, on average.", "The bands have a gap of 5.36 eV, against a gap of 3.92 eV in r²SCAN with spin–orbit coupling.", "Within 0.3 eV of their bottom, the conduction bands have minima at Γ (one valley), at the zone-boundary point k = (0, 0, 0.5) (one valley, 0.13 eV higher), at the zone-boundary point k = (0.5, 0, 0) (one valley, 0.15 eV higher), at a point near k = (0.47, 0, 0.29) (2 valleys, 0.23 eV higher) and further off at other points. Here k is in the reciprocal axes of the conventional cell. Valleys with a barrier of under 15 meV between them count as one. Where two bands cross, the interpolation can make the crossing look like a valley.", "The sums count the calculated bands' states within 1.2 eV of the band edges, with BoltzTraP2's limit on the Fermi function's argument (fd._FD_XMAX) set to 60. For the second set, our script finds the mean squared velocity at each energy in bins of 0.005 meV, on up to eight randomly shifted k-meshes.", "BoltzTraP2 interpolated the bands from 111 k-points that symmetry leaves distinct, and misses further points near the edges by about 2 meV. The crystal's lattice planes lie up to 10.9 Å apart, so each k-point near a band edge was put on a line of 12 across the zone, at right angles to those planes. As a check, the sums were repeated with lines of half as many, and with a Fourier series that is smoother from one line to the next, each time with other random shifts. That changes the given tables of Seebeck coefficients and conductivities by 4% or less, with a coefficient's size taken as at least 86 μV/K and at most 500."]}, "run_times": {"this_property": ["r²SCAN single point, 2 runs (52 atoms): 11 s (18 k-points) and 15 s (72 k-points) on 16 vCPUs (AMD EPYC).", "r²SCAN single point with band energies, 2 runs (52 atoms, 18 k-points): 9 s (bands at 5 k-points) and 29 s (bands at 66 k-points) on 16 vCPUs (AMD EPYC).", "r²SCAN+SOC single point with band energies, 4 runs (52 atoms, 18 k-points): from 26 s (bands at 5 k-points) to 48 s (bands at 20 k-points) on 16 vCPUs (AMD EPYC), summing to 2.7 min.", "Gaussian-process model of a hybrid's correction to the bands, 3 runs: 1 to 2 s each on 4 vCPUs (AMD EPYC), summing to 4 s.", "HSE06+SOC single point with band energies, 4 runs (52 atoms, 8 k-points, light settings): from 5.3 min (bands at 2 k-points) to 9.8 min (bands at 6 k-points) on 8 vCPUs (Intel Xeon), summing to 33 min.", "r²SCAN+SOC single point with band energies, 2 runs (52 atoms, 18 k-points, bands at 40 k-points): 1.9 min each on 16 vCPUs (Intel Xeon).", "BoltzTraP2, band interpolation and Boltzmann transport, 3 runs (52 atoms, 39 bands): from 25 s (60 irreducible k-points) to 32 s (111 irreducible k-points) on 4 vCPUs (AMD EPYC), summing to 83 s.", "BoltzTraP2, band interpolation and search for valleys (52 atoms, 39 bands, 37 irreducible k-points): 3 s on 4 vCPUs (AMD EPYC).", "Together these used 6.6 vCPU-hours."]}}